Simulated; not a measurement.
{"formula": "Y8SiAs3Te4", "space_group": "R-3m", "property": "electric field gradients and quadrupole couplings", "method": {"name": "r²SCAN+rVV10", "program": "dft", "known_error": "In our tests on 74 crystals, 83 quadrupole couplings of various elements lay typically 10% from the measured ones, and within 25% four times in five, though small ones can be far off."}, "notes": ["The gradients are for atoms at rest. Vzz is the tensor's principal value of largest size. A coupling is the size of eQVzz/h, for the isotope's tabulated quadrupole moment Q (Stone, IAEA, INDC(NDS)-0833, 2021). A site's number counts its element's sites in the structure's order.", "Spin–orbit coupling is left out, which can move the gradients at and beside Te. In our tests it moved some heavy elements' by next to nothing, and Bi's in Bi₂Se₃ by over half."], "caution": "Some of these results are doubtful; see the notes after them.", "structure": {"cell": {"a": 8.391, "c": 21.067}, "sites": [["Y", "6c", 0, 0, 0.2602], ["Y", "18h", 0.1646, 0.8354, 0.0731], ["Si", "3a", 0, 0, 0], ["As", "9e", 0.5, 0, 0], ["Te", "3b", 0, 0, 0.5], ["Te", "9d", 0.5, 0, 0.5]], "relaxed_in": "r²SCAN+rVV10", "starting_structure": "a calculated one from the Alexandria database"}, "values": {"sites": {"Y1": {"Vzz_1e21_V_per_m2": 0.43, "asymmetry": 0.0}, "Y2": {"Vzz_1e21_V_per_m2": -1.7, "asymmetry": 0.17}, "Si": {"Vzz_1e21_V_per_m2": 0.34, "asymmetry": 0.0}, "As": {"Vzz_1e21_V_per_m2": 0.84, "asymmetry": 0.83, "Vzz_axis": "at 53° to its shortest bond (to Y)", "isotope": "75As", "quadrupole_coupling_size_MHz": 6.35, "highest_NQR_line_MHz": 3.52}, "Te1": {"Vzz_1e21_V_per_m2": 2.35, "asymmetry": 0.0}, "Te2": {"Vzz_1e21_V_per_m2": 2.45, "asymmetry": 0.17}}}, "ground_state": {"method": "r²SCAN+rVV10", "program": "dft", "energy_above_hull_meV_per_atom": 0, "magnetic_order": "none"}, "notes_on_the_results": {"notes": ["By Löwdin's projections, As's p orbital along the axis of Vzz holds 1.37 electrons, and the two across it 1.35 each on average. These counts move charge from anions to cations, so they compare only between sites with like neighbours, and to about 0.03 electron. In our tests an imbalance of under 0.2 electron followed the gradient poorly.", "At Y1, Y2, Si, Te1 and Te2, a coarser mesh of k-points may change the gradient by up to a quarter, or by 0.04 × 10²¹ V/m² where it is small.", "Where the asymmetry is near 1, Vzz's sign and axis say little."]}, "run_times": {"this_property": ["r²SCAN+rVV10 single point with electric field gradients, 2 runs (16 atoms): 14 s (6×6×6 k-mesh) and 21 s (448 k-points) on 16 vCPUs (AMD EPYC).", "r²SCAN+rVV10 single point (16 atoms, 8×8×8 k-mesh): 33 s on 16 vCPUs (AMD EPYC).", "Together these used 18 vCPU-minutes."]}}